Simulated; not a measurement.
{"formula": "K2FeGe3Se8", "space_group": "P2_1", "property": "relaxed structure and ground state", "method": {"name": "r²SCAN", "program": "VASP 6.6.1", "in_general": "The crystal is relaxed with density functional theory in VASP, a plane-wave PAW code, using r²SCAN, a meta-GGA functional, with spin. DFT starts from a learned potential's guess (PET-MAD or PET-OMat) where that lies near the starting structure, and from the starting structure too where the guess goes far. A few collinear magnetic orders are tried wherever a moment survives, and the relaxation keeps the starting symmetry unless such an order lowers it. All this is at 0 K, for perfectly ordered crystals, without zero-point energy, spin–orbit coupling, a Hubbard U or long-range dispersion forces. VASP gives the energies, forces and stresses, and our own optimiser moves the atoms and the cell, with the stress corrected for the finite cutoff."}, "structure": {"cell": {"a": 7.475, "b": 12.629, "c": 17.711, "beta": 97.24}, "sites": [["K", "2a", 0.2139, 0, 0.0777], ["K", "2a", 0.2312, 0.6187, 0.5743], ["K", "2a", 0.2476, 0.6681, 0.2046], ["K", "2a", 0.2484, 0.9619, 0.6953], ["Fe", "2a", 0.009, 0.3148, 0.0919], ["Fe", "2a", 0.4472, 0.8179, 0.3889], ["Ge", "2a", 0.0464, 0.2924, 0.5983], ["Ge", "2a", 0.2495, 0.2707, 0.9282], ["Ge", "2a", 0.2721, 0.248, 0.2664], ["Ge", "2a", 0.2733, 0.3562, 0.4297], ["Ge", "2a", 0.3139, 0.3788, 0.7711], ["Ge", "2a", 0.4856, 0.8357, 0.891], ["Se", "2a", 0.0097, 0.8819, 0.5247], ["Se", "2a", 0.0338, 0.1751, 0.1882], ["Se", "2a", 0.0344, 0.7357, 0.0365], ["Se", "2a", 0.0608, 0.4388, 0.6867], ["Se", "2a", 0.2076, 0.6874, 0.392], ["Se", "2a", 0.2271, 0.941, 0.891], ["Se", "2a", 0.2275, 0.4291, 0.303], ["Se", "2a", 0.2544, 0.4402, 0.0991], ["Se", "2a", 0.2727, 0.1963, 0.8044], ["Se", "2a", 0.2941, 0.4519, 0.8949], ["Se", "2a", 0.3067, 0.1753, 0.3928], ["Se", "2a", 0.3097, 0.1913, 0.6034], ["Se", "2a", 0.4048, 0.9139, 0.2663], ["Se", "2a", 0.4379, 0.7309, 0.7743], ["Se", "2a", 0.4848, 0.9374, 0.4991], ["Se", "2a", 0.4934, 0.2, 0.0119]], "relaxed_in": "r²SCAN", "starting_structure": "a calculated one from the Materials Project", "before_relaxation": {"space_group": "P2_1", "cell": {"a": 7.582, "b": 12.625, "c": 17.846, "beta": 95.96}, "sites": [["K", "2a", 0.2229, 0, 0.0796], ["K", "2a", 0.2371, 0.6272, 0.5769], ["K", "2a", 0.2416, 0.6771, 0.2055], ["K", "2a", 0.258, 0.961, 0.6949], ["Fe", "2a", 0.0072, 0.3177, 0.0915], ["Fe", "2a", 0.4475, 0.8212, 0.3933], ["Ge", "2a", 0.0466, 0.2978, 0.5969], ["Ge", "2a", 0.2521, 0.2724, 0.9267], ["Ge", "2a", 0.2663, 0.2475, 0.2649], ["Ge", "2a", 0.2718, 0.3609, 0.4273], ["Ge", "2a", 0.3112, 0.3852, 0.7688], ["Ge", "2a", 0.4876, 0.8374, 0.8935], ["Se", "2a", 0.0084, 0.8927, 0.5247], ["Se", "2a", 0.0278, 0.1772, 0.1863], ["Se", "2a", 0.0289, 0.7333, 0.034], ["Se", "2a", 0.0569, 0.4449, 0.6875], ["Se", "2a", 0.2132, 0.6924, 0.3937], ["Se", "2a", 0.2235, 0.943, 0.8922], ["Se", "2a", 0.2246, 0.4322, 0.2998], ["Se", "2a", 0.2452, 0.4403, 0.0973], ["Se", "2a", 0.2774, 0.1991, 0.8014], ["Se", "2a", 0.2897, 0.4571, 0.894], ["Se", "2a", 0.2993, 0.1762, 0.3925], ["Se", "2a", 0.3161, 0.1976, 0.6], ["Se", "2a", 0.4106, 0.922, 0.2736], ["Se", "2a", 0.4441, 0.7281, 0.7779], ["Se", "2a", 0.4829, 0.9402, 0.5033], ["Se", "2a", 0.4987, 0.2022, 0.0069]]}}, "values": {"volume_Å3_per_atom": 29.62, "density_g_per_cm3": 3.94, "formation_energy_eV_per_atom": -0.657, "cohesive_energy_eV_per_atom": 3.39, "band_gap_eV": 0.58, "least_direct_gap_eV": 0.92, "magnetic_order": "ferrimagnetic", "net_spin_moment_μB_per_formula_unit": 0.0, "largest_atomic_spin_moment_μB": 3.33}, "notes_on_the_results": {"notes": ["Relaxed K₂FeGe₃Se₈: space group P2_1, 56 atoms in the primitive cell, 29.62 Å³ per atom, 3.94 g/cm³", "Neighbours: K1 has 8 Se at 3.35 to 3.94 Å [2 more Se at 4.46 to 4.52 Å]. K2 has 7 Se at 3.33 to 3.94 Å [1 more Se at 4.20 Å]. K3 has 7 Se at 3.31 to 3.89 Å and 1 Fe at 3.90 Å [2 more Se at 4.45 to 4.53 Å]. K4 has 8 Se at 3.38 to 4.10 Å and 1 Ge at 4.02 Å [1 more Se at 4.56 Å]. Fe1 and Fe2 have 4 Se at 2.41 to 2.47 Å [FeSe₄ tetrahedron, angles 96 to 116°]. Ge1, Ge2, Ge3, Ge4, Ge5 and Ge6 have 4 Se at 2.31 to 2.44 Å [GeSe₄ tetrahedron, angles 97 to 118°]. Se1, Se7 and Se9 have 2 Ge at 2.38 to 2.44 Å (83 to 100° apart) and 3 K at 3.46 to 3.94 Å. Se2, Se8 and Se12 have 1 Ge at 2.31 to 2.34 Å, 1 Fe at 2.41 to 2.45 Å (Ge–Se–Fe 97 to 105°) and 1 K at 3.35 to 3.44 Å. Se3 has 1 Ge at 2.33 Å, 1 Fe at 2.47 Å (Ge–Se–Fe 99°) and 3 K (1 at 3.31, 1 at 3.64 and 1 at 3.93 Å). Se4, Se11 and Se16 have 2 Ge at 2.37 to 2.42 Å (84 to 99° apart) and 1 K at 3.38 to 3.57 Å. Se5, Se6 and Se13 have 1 Ge at 2.33 to 2.35 Å, 1 Fe at 2.42 to 2.47 Å (Ge–Se–Fe 98 to 104°) and 2 K at 3.33 to 3.63 Å. Se10 has 2 Ge at 2.40 Å (83° apart) and 2 K at 3.70 and 3.94 Å. Se14 has 2 Ge at 2.38 and 2.44 Å (100° apart) and 2 K at 3.46 and 3.94 Å. Se15 has 1 Ge at 2.31 Å, 1 Fe at 2.45 Å (Ge–Se–Fe 99°) and 2 K at 3.48 and 4.10 Å. The shortest Ge–Ge distance is 3.19 Å and Fe–Ge 3.55 Å.", "DFT ends in this structure both from the starting structure and from a learned potential's guess.", "Formation energy: −0.657 eV per atom, from bcc K (space group Im-3m), ferromagnetic bcc Fe (space group Im-3m), Ge (space group Fd-3m) and trigonal Se (space group P3_121).", "Magnetism: undecided, since a doubled cell would be over our limit of 80 atoms, and so spins that are one cell apart couldn't be opposed, as in Fe–Fe pairs at 7.48 Å. The results here are for the lowest order that was found without doubling the cell, which is ferrimagnetic, with no net moment. Its opposed Fe moments are equal, as in an antiferromagnet, and it counts as ferrimagnetic only because no symmetry relates their sites. Spins are parallel out to 7.48 Å, and opposed in all of the Fe1–Fe2 pairs at 8.57 Å and in all at 8.63 Å. The moments within atomic spheres, whose radii are about 0.4 of each atom's shortest bond and so grow with it, are Fe1 3.33, Fe2 −3.33, Se2 0.04, Se3 0.04, Se5 −0.04, Se6 0.04, Se8 0.05, Se12 −0.05, Se13 −0.04, Se15 −0.04 μB.", "This is the lowest state found from five collinear starts. On the structure relaxed from parallel spins, rougher runs with fewer k-points give the states these energies in meV per Fe, by the share of pairs that are opposed: this order (none of Fe1–Fe1 at 7.10 Å and all of Fe1–Fe2 at 8.57 Å), −2.1; all of Fe1–Fe1 at 7.10 Å and none of Fe1–Fe2 at 8.57 Å, −1.9; all of Fe1–Fe1 at 7.10 Å and all of Fe1–Fe2 at 8.57 Å, −1.7; parallel, 0. With the full k-points, and relaxed only where that promised a gain, this state lies 2.0 meV per Fe below parallel spins. Relaxing this order promised next to no gain, so its structure is the one to which the parallel start relaxed. The list leaves out the state without moments, which lies at +2486.", "Band gap (r²SCAN): 0.58 eV, from the top of the valence bands at the zone-boundary point k = (0.5, 0, −0.5) in the spin of the negative moments to the bottom of the conduction bands at Γ in the other. The least direct gap within one spin is 0.92 eV, at the zone-boundary point k = (0.5, 0, 0). Here k is in the reciprocal axes of the conventional cell."]}, "run_times": {"this_calculation": ["The learned potential PET-OMat, first guess at the structure, which DFT may not use (56 atoms): 21 s on 4 vCPUs (AMD EPYC).", "VASP, r²SCAN single point, 7 runs (56 atoms, light settings): from 24 min (4 k-points, spin-polarised) to 73 min (6 k-points) on 16 vCPUs, summing to 4.8 h.", "VASP, r²SCAN single point, 5 runs (56 atoms, 16 k-points, spin-polarised): 65 min to 2.1 h each on 32 vCPUs, summing to 7.7 h.", "The learned potential PET-OMat, finite-difference Hessian to precondition DFT's relaxation, 2 runs (56 atoms): 31 to 34 s each on 4 vCPUs (AMD EPYC).", "VASP, r²SCAN relaxation, 2 runs (56 atoms, spin-polarised): 98 min (4 k-points, 6 steps) and 5.9 h (8 k-points, 5 steps) on 32 vCPUs.", "VASP, r²SCAN single point with band energies (56 atoms, 16 k-points, bands at 88 k-points, spin-polarised): 7.8 h on 32 vCPUs (Intel Xeon).", "Together these used 818 vCPU-hours."]}}